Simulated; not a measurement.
{"formula": "Cs2KU2O7", "space_group": "Cmcm", "property": "Bader charges", "method": {"name": "r²SCAN+U (U = 1 eV on uranium), with Bader's analysis of the density", "program": "our DFT code", "known_error": "In our tests on over 100 crystals, our DFT code's and VASP's mean charges of an element differed by 0.01 e in the median, and by about 0.3 e at most, in perchlorates, where our DFT code's match a calculation with all the electrons."}, "notes": ["Sites are numbered by element in the order of the structure's list, and are given only where an element's atoms differ by 0.05 e or more.", "A Bader charge is not an oxidation state: in a salt it's usually smaller, and in an alloy it also counts how the atoms share the space.", "Our own script averages the atoms' charges, and gives any maximum of the density on a bond between two like atoms of a non-metal or metalloid to those atoms.", "The values leave out spin–orbit coupling.", "The remaining notes are on the crystal's structure and ground state.", "The ground state's moments on uranium are the spins alone, without the orbital moments that spin–orbit coupling brings. The real moments on uranium, and their order, may be quite different, or they may vanish.", "In our tests on UO₂, CeO₂ and CeF₃, the gap in r²SCAN+U was about 1 to 3 eV too narrow (against the measured gaps in Chen and Kaltsoyannis, J. Phys. Chem. C 126, 11426, 2022; Lukens et al., Chemical Science, 2023; and Itoh et al., Journal of Luminescence, 2009).", "With spin–orbit coupling a gap in r²SCAN+U is usually too narrow, so it needn't be nearer the real one than the gap without.", "r²SCAN+U can choose the wrong magnetic order, or give one to a crystal that really has none.", "With a U, an order of the f orbitals can distort a crystal far more than it really does."], "structure": {"cell": {"a": 6.147, "b": 23.745, "c": 6.147}, "sites": [["Cs", "4c", 0, 0.0582, 0.25], ["Cs", "4c", 0, 0.4414, 0.25], ["K", "4c", 0, 0.25, 0.25], ["U", "4c", 0, 0.6607, 0.25], ["U", "4c", 0, 0.8406, 0.25], ["O", "4c", 0, 0.5786, 0.25], ["O", "4c", 0, 0.7482, 0.25], ["O", "4c", 0, 0.9237, 0.25], ["O", "16h", 0.2454, 0.3378, 0.5043]], "relaxed_in": "r²SCAN+U (U = 1 eV on uranium)", "starting_structure": "a calculated one from the Alexandria database"}, "values": {"mean_charges_e": {"Cs": 0.85, "K": 0.86, "U": 2.91, "O": -1.2}, "charges_of_unlike_sites_e": {"U1": 3.0, "U2": 2.81, "O1": -1.14, "O2": -1.17, "O3": -1.21, "O4": -1.21}, "mean_basin_volumes_Å3": {"Cs": 34.0, "K": 18.3, "U": 14.8, "O": 15.5}}, "ground_state": {"method": "r²SCAN+U", "program": "our DFT code", "energy_above_hull_meV_per_atom": 28, "magnetic_order": "ferromagnetic"}, "notes_on_the_results": {"notes": ["The remaining notes are on the crystal's structure and ground state.", "The crystal's structure is within 0.1 Å of space group I4/mmm.", "The crystal's relaxation began in space group I4/mmm with 12 atoms in the primitive cell, and didn't keep that symmetry."]}, "run_times": {"this_property": ["Our DFT code, r²SCAN+U single point with Bader charges (24 atoms, 100 k-points, spin-polarised): 2.2 min on 16 vCPUs (Intel Xeon)."]}}